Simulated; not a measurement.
{"formula": "YAl7N8", "space_group": "Cm", "property": "a calculation that gave no result", "of": {"calculation": "a search for hops in a learned potential", "settings": {"ion": "Y", "by": "interstitial"}}, "method": {"name": "a search for hops in a learned potential, for the crystal as relaxed in r²SCAN", "program": "UPET 0.3.1, and the DFT code"}, "notes": ["The remaining notes are on the crystal's structure and ground state.", "The gap in r²SCAN is typically 20 to 30% too narrow, by our tests."], "caution": "Some of these results are doubtful; see the notes after them.", "structure": {"cell": {"a": 10.182, "b": 6.377, "c": 7.505, "beta": 132.21}, "sites": [["Y", "2a", 0, 0, 0], ["Al", "2a", 0.0957, 0, 0.6747], ["Al", "2a", 0.5066, 0, 0.017], ["Al", "2a", 0.5782, 0, 0.6701], ["Al", "4b", 0.2526, 0.2555, 0.5069], ["Al", "4b", 0.3453, 0.2474, 0.1841], ["N", "2a", 0.219, 0, 0.0078], ["N", "2a", 0.285, 0, 0.6752], ["N", "2a", 0.7011, 0, 0.0124], ["N", "2a", 0.7467, 0, 0.6391], ["N", "4b", 0.0348, 0.2706, 0.1953], ["N", "4b", 0.4445, 0.2547, 0.5126]], "relaxed_in": "r²SCAN", "starting_structure": "an ordered model of a disordered alloy, made by putting other elements into a structure from the Materials Project or the Crystallography Open Database and relaxing it with the learned potential PET-OMat"}, "ground_state": {"method": "r²SCAN", "program": "dft", "energy_above_hull_meV_per_atom": 152, "magnetic_order": "none"}, "notes_on_the_results": {"notes": ["No barrier is given for interstitial Y, since the search in the learned potential failed to reach the saddle of a hop that may decide the barrier, and a second search, in PET-OMat, gave no sound path either. So DFT had no sound path to calculate. The search ran in the learned potential PET-MAD, in a supercell of 64 atoms that repeats every 9.8 Å, with the crystal's lattice held. The interstitial and its saddles were then relaxed again in a cell of 320 atoms (15.1 Å), whose energies are given. The potential has no notion of charge. The interstitial can rest in several forms. Form A is at (0.79, 0.18, 0.16), with 4 N at 2.12 to 2.42 Å and 4 Al at 2.58 to 2.98 Å (1 atom of Al has moved 2.0 Å). Form B, which is 0.28 eV higher, is at (0.90, 0.32, 0.21), with 4 N at 2.14 to 2.42 Å, 2 more N at 2.75 Å and 6 Al at 2.83 to 3.26 Å (1 atom of Al has moved 2.2 Å). Form C, which is 0.37 eV higher, is at (0.24, 0.45, 0.30), with 6 N at 2.19 to 2.55 Å and 6 Al at 2.62 to 2.92 Å (2 atoms of Al have moved up to 1.1 Å). Energies are counted from the interstitial's lowest form. The interstitial's lowest hops are one from form B to form B, of 2.25 Å along b, with its saddle at 2.24 eV (1.70 in the smaller cell); one from form A to form C, in which 2 atoms move together, by 4.02 and 3.29 Å, at 3.02 eV (3.75 in the smaller cell); one from form A to form A, of 5.62 Å, at 3.40 eV; one from form A to form B, of 5.33 Å, at 3.71 eV; one from form A to form C, in which 2 atoms move together, by 4.02 and 3.07 Å, at 3.90 eV (3.29 in the smaller cell). Of 61 candidate hops, 8 were followed to a saddle, and 2 of those proved to be several hops in a row. As the potential relaxes them, without DFT, the hops that it followed to a saddle cross the crystal in the (2 0 −1) plane at 3.40 eV, which is at best an upper limit. That figure doesn't count as a value. As the potential relaxes it, a form of the interstitial has equivalent places 0.6 Å apart, which the search counts as one. No saddle was sought for the step between them, so if the path needs that step, the barrier may be higher. Halfway along, and roughly relaxed by the potential in the smaller cell, one hop whose saddle wasn't reached lies at 1.21 eV. The search broke down there, so that is no result. Its band had its highest image at 16.95 eV when given up, which is no result either. The search was then repeated with PET-OMat as the potential. As the potential relaxes them, without DFT, the hops that it followed to a saddle cross the crystal along b at 2.02 eV, which fails a check and may be far off. That figure doesn't count as a value. Halfway along, and roughly relaxed by the potential in the smaller cell, one hop whose saddle wasn't reached lies at 3.24 eV. The search broke down there, so that is no result. Its band had its highest image at 52.60 eV when given up, which is no result either. Every barrier, place, length and energy here, but the perfect crystal's, comes from structures that the learned potential relaxed and DFT didn't. Fixed settings of the search for hops, unless a run says otherwise: BFGS relaxes the defect's forms to 0.015 eV/Å or for 150 steps, whichever comes first. A band starts with 5 to 9 images between its ends, and has springs of 1 eV/Å² and the improved tangent. FIRE moves it to 0.3 eV/Å or for 25 steps, and then, with its top image climbing and looser limits for the others, to 0.04 eV/Å or for 80 steps. A band that passes a resting place is split there. A top image that hasn't settled is then moved on its own, by BFGS. A hop is given up if its ends relax to other places, if over 0.12 eV/Å is left on its top image, or if an atom jumps over 2.2 Å between images. In a larger cell BFGS relaxes each form and saddle to 0.01 eV/Å or for 110 steps, with a saddle kept from moving along its band. Any band still running 120 minutes into the search is stopped, and so is any relaxation at 180 minutes. Within one search, any second potential only recalculates the energies, with no atom moved, and its figures aren't given here.", "In hindsight, the atoms don't move in step in the hop whose moves are 4.02 and 3.07 Å, though they're said to move together. At the top of its path, at least one of them has under a third of the fastest one's pace, for the length of its move."]}, "run_times": {"this_calculation": ["The learned potential PET-MAD, relaxations and nudged elastic bands for an interstitial's hops (65 atoms, at least 8 paths, minima and saddles relaxed again with 321 atoms): 2.1 h on 16 vCPUs (AMD EPYC).", "The learned potential PET-OMat, relaxations and nudged elastic bands for an interstitial's hops (65 atoms, at least 11 paths, minima and saddles relaxed again with 321 atoms): 2.1 h on 16 vCPUs (AMD EPYC).", "Together these used 68 vCPU-hours."]}}